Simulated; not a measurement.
{"formula": "C5H8S2", "space_group": "P2_1/c", "property": "band gap under pressure", "method": {"name": "r²SCAN+rVV10, from cells of slightly less and more volume with the shape and atoms relaxed, at 0 K", "program": "dft", "known_error": "In our tests of r²SCAN on nine mostly stiff crystals without moments, the gap's dE/d ln V was on average 1.0 eV from the measured one and its dE/dP 7 meV per GPa, though a soft crystal's error per GPa can be many times that."}, "notes": ["Its molecules, chains or layers are only weakly bound to one another, so the modulus, and any slope per GPa, is rough.", "The remaining notes are on the crystal's structure and ground state.", "In a crystal of molecules, the gap in r²SCAN+rVV10 was typically 35 to 45% narrower than by G₀W₀ in our tests."], "caution": "Some of these results are doubtful; see the notes after them.", "values": {"gap_slope_with_pressure_meV_per_GPa": -83.1, "gap_slope_with_log_volume_eV": 1.05, "least_direct_gap_slope_with_log_volume_eV": 0.89, "hydrostatic_bulk_modulus_GPa": 12.7}, "structure": {"cell": {"a": 5.697, "b": 18.897, "c": 5.673, "beta": 108.62}, "sites": [["C", "4e", 0.0239, 0.1185, 0.2161], ["C", "4e", 0.036, 0.6511, 0.5438], ["C", "4e", 0.1505, 0.046, 0.2756], ["C", "4e", 0.2141, 0.1595, 0.4266], ["C", "4e", 0.2403, 0.6254, 0.2711], ["H", "4e", 0.0291, 0.0017, 0.2806], ["H", "4e", 0.1054, 0.1851, 0.9243], ["H", "4e", 0.0986, 0.612, 0.6924], ["H", "4e", 0.1376, 0.1944, 0.5365], ["H", "4e", 0.2595, 0.6394, 0.092], ["H", "4e", 0.2629, 0.0328, 0.1576], ["H", "4e", 0.3551, 0.5793, 0.3497], ["H", "4e", 0.351, 0.1882, 0.3658], ["S", "4e", 0.3039, 0.6975, 0.502], ["S", "4e", 0.3445, 0.0769, 0.5847]], "relaxed_in": "r²SCAN+rVV10", "starting_structure": "a measured one from the Crystallography Open Database"}, "ground_state": {"method": "r²SCAN+rVV10", "program": "dft", "energy_above_hull_meV_per_atom": 181, "band_gap_eV": 3.81, "magnetic_order": "none"}, "notes_on_the_results": {"notes": ["With 2% less and more volume (steps of 0.02 in ln V), and the shape and atoms relaxed, the pressure changes by +0.28 and −0.23 GPa, which is a bulk modulus of 12.7 GPa. Each 1% of volume changes a by 0.32%, b by 0.39% and c by 0.35%, and the angles too.", "The r²SCAN+rVV10 gap changes by −21 meV when squeezed and by +21 meV when stretched, so dE/d ln V is 1.05 eV and dE/dP is −83.1 meV per GPa.", "The least direct gap changes by −18 meV when squeezed and by +18 meV when stretched, so its dE/d ln V is 0.89 eV and its dE/dP is −70.6 meV per GPa.", "A slope of under 1 eV in the volume is within the method's error, so even its sign is unsure.", "The remaining notes are on the crystal's structure and ground state.", "Its volume ends 5% smaller than in the measured structure from which it began. The calculation leaves out thermal and zero-point expansion."]}, "run_times": {"this_property": ["r²SCAN+rVV10 relaxation in a fixed cell, 9 runs (60 atoms, 84 k-points): from 12 s (1 step) to 70 s (8 steps) on 16 vCPUs, summing to 6.0 min.", "r²SCAN+rVV10 single point with band energies, 3 runs (60 atoms, 16 k-points, bands at 59 k-points): 11 to 23 s each on 16 vCPUs, summing to 49 s.", "Together these used 1.8 vCPU-hours."]}}